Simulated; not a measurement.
{"defect": "F in place of O", "place": "10.6 Å from the electrode's outer plane at interface 1, in the amorphous Ta₂O₅", "stack": "amorphous Ta₂O₅ between TiN(001) electrodes with 5.2 more O per nm²", "series": ["F in place of O, in a stack of amorphous Ta₂O₅ between TiN(001) electrodes with 5.2 more O per nm², by its depth", "Impurities in place of O in the middle of the oxide, in a stack of amorphous Ta₂O₅ between TiN(001) electrodes with 5.2 more O per nm², by the element", "F in place of O in the middle of the oxide, for amorphous Ta₂O₅ between electrodes, by the electrode"], "model": "The clean cell has 282 atoms and an area of 116 Å², with sides of 10.8 and 10.8 Å. It repeats the electrode and the oxide with no vacuum, so it's a shorted capacitor with two interfaces, whose outer planes of metal are 21.3 Å apart. The electrode is 5 atomic planes of rock-salt TiN(001). It has r²SCAN's lattice. The oxide has 6 O atoms beyond its formula for each interface. So thin a glass lies partly in layers along the electrodes. The learned potential PET-MAD melted the oxide and cooled it over 19 ps to its bulk's density, with springs that kept the electrode whole and the layers from mixing. r²SCAN took the lowest of 3 such stacks, tried 28 local disturbances on it (none of the last round lowered it by over 0.06 eV), and relaxed its atoms and period. It is one model, and a real interface has many structures. A barrier comes from a straight line through the oxide's inner potentials, extended towards the metal, though in a glass they can bend. ", "method": "Plane-wave PAW DFT, with waves that fade out about a cutoff of 510 eV and end at 561, a shifted 2×2×1 k-mesh and 0.2 eV of Gaussian smearing, extrapolated to none. The meta-GGA r²SCAN and the screened hybrid HSE06 each relaxed all the atoms, and the meta-GGA LAK is a single point on r²SCAN's structures. Each functional's last run had a search for lower electronic states, and a free spin unless a note says otherwise. A hybrid gives the oxide the widest gap of these, and is the least suited to the metal. The learned potential PET-MAD relaxed 11 starts at this site. r²SCAN relaxed 2 of the resulting forms, and then the lowest with its ions moved as for a higher and a lower charge. HSE06 began from r²SCAN's lowest, from any near rival of another charge, and with those moves if a level lay near the Fermi level. Before r²SCAN's lowest form was chosen, another learned potential relaxed 64 distortions of the best so far, and r²SCAN relaxed 3 of the new forms that it gave. The lattice is the clean stack's. Every formation energy includes r²SCAN's step to a 4×4×1 mesh, which is +0.06 eV. The oxide's band edges are its bulk's in the same functional, lined up by the potential at its inner atoms. A glass's lie in the tails of its bands. The cell is neutral, so any charge on the defect comes from the electrodes, whose Fermi level sets it. Every value is for this cell's 8.6 × 10¹³ defects per cm², with no correction to a lone defect. Inside the oxide that density favours smaller charges, lowers a positive defect's levels and raises a negative one's. No value has vibrations or temperature.", "known_errors": "Against 10 measured barriers for electrons, in stacks with stoichiometric interfaces, HSE06 was 1.34 eV off on average (42% of their size), mostly too low. That failed our check, as it did no better between like cases than predicting no change. Against 8 measured barriers for electrons, in stacks with oxidised interfaces, HSE06 was 0.80 eV off on average (25% of their size), mostly too low. That failed our check, as it did no better between like cases than predicting no change. A defect's shift of the barrier had the measured sign in 9 of 9 cases in HSE06, as a median over sites, though 7 of those medians were under 0.1 eV. No formation energy or size of a shift was checked. Where this model's barriers differ from a real gate's, a defect inside the oxide can take another charge there, and its energy differs by about its charge times that. In r²SCAN, doubling the cell's area (at one k-point) lowered the formation energies of charged defects inside the oxide by 0.07 to 0.21 eV in HfO₂ (four cases, averaging 3.5% of their mean size) and by 0.4 to 0.5 eV in SiO₂ (three, 23%). It moved two in amorphous Al₂O₃ by −0.1 and +0.7 eV, the second of which had rebuilt the small cell's glass, and two at an interface by up to 0.06 eV. A harder search, from other random starts, agreed within 0.02 eV in 22 of 23 sampled cases, and lowered one O vacancy in a glass by 1.4 eV (23%). Both used only PET-MAD. Further starts from another learned potential lowered 5 of 50 cases by over 0.1 eV, by a median of 0.4 eV (19%) and up to 4.8, and the method says whether this case had those. No search annealed, so a lower form can still be missed, above all in a glass.", "notes": ["In HSE06 the bonding also changed over 5 Å from the defect (O200–Ta254), which is particular to this model, and the bands' shifts include that dipole."], "conventions": "A formation energy exchanges atoms with F₂ molecules and O₂ molecules. Edges and peaks count from the Fermi level, and the near atoms' places from the defect, with z rising through the oxide from interface 1 to 2. The barrier runs from the Fermi level to the oxide's conduction edge, and HSE06's is for its own relaxed stack. The bands' shift fades towards a far electrode because the two are shorted. A peak is one in the density of Kohn–Sham states on the oxide's atoms near the defect, between −5 and +2.8 eV, and isn't a charge transition level. An orbital of both spins that lay wholly on those atoms would count as two states. The defect's charge state counts from the clean site, and is inferred from the count of electrons, the spin and the electrode's gain of Bader electrons, where those agree. Other charge states are given if they were found within 0.7 eV in r²SCAN, or 0.35 in HSE06. The electrode's gain is a tenth to four fifths of the charge, since the oxide's polarisation offsets part of it, and its outer layer can take part.", "the_site_in_the_clean_stack_in_r²SCAN": [{"atom": "O140", "bonds_angstrom": ["Ta 1.88", "Ta 1.97"], "bader_charge": -1.18}], "formation_energy_eV": {"HSE06": -0.42, "LAK": -0.47, "r²SCAN": -0.49}, "inferred_charge_state": {"HSE06": "+1", "LAK": "+1", "r²SCAN": "+1"}, "electron_barrier_of_the_clean_interface_eV": {"HSE06": 1.32, "LAK": 1.17, "r²SCAN": 1.09}, "agreement_of_the_functionals": {"formation_energy": "the same sign in all, with a spread of 0.07 eV, or 15% of its mean size"}, "relaxed_structure": {"HSE06": {"bonds_angstrom": {"F283": {"Ta204": 2.14, "Ta223": 2.15}}, "new_bonds_between_host_atoms_angstrom": {"O193–Ta223": 2.3, "O198–Ta223": 1.95}, "broken_bonds_angstrom": {"O200–Ta254": 2.97, "Ta223–O246": 3.33}, "largest_move_of_a_host_atom_angstrom": {"within 5 Å": 1.1, "beyond": 0.49}, "near_atoms_angstrom": {"F283": [0.0, 0.0, 0.0], "Ta204": [1.13, -0.14, -1.82], "Ta223": [0.45, -0.54, 2.03], "O242": [1.96, 0.45, 1.52], "O246": [2.09, -1.39, -0.73], "O281": [-1.44, -0.63, 2.13], "O267": [-0.44, -1.33, -2.27], "O158": [0.93, -2.27, 1.33], "O229": [2.22, 1.26, -1.32], "O236": [0.12, 1.42, -2.87], "O155": [-2.49, 1.96, 1.23], "O218": [-0.79, 3.47, -0.95], "O193": [0.64, 1.18, 3.56], "Ta135": [-0.78, -3.12, -2.22], "Ta160": [2.28, -3.21, -0.31], "O258": [2.14, -0.81, -3.23], "O256": [-1.85, -3.46, -0.6]}}, "r²SCAN": {"bonds_angstrom": {"F283": {"Ta204": 2.13, "Ta223": 2.17}}, "new_bonds_between_host_atoms_angstrom": {"O193–Ta223": 2.23, "O198–Ta223": 1.96}, "broken_bonds_angstrom": {"Ta223–O246": 3.31}, "largest_move_of_a_host_atom_angstrom": {"within 5 Å": 1.14, "beyond": 0.4}}}, "other_minima_without_the_electronic_search": {"r²SCAN": [{"eV_higher": 0.05, "bonded_to": "two Ta"}, {"eV_higher": 0.23, "bonded_to": "two Ta"}, {"eV_higher": 0.7, "bonded_to": "one Ta"}]}, "electrons": {"HSE06": {"oxide_edges_nearest_the_defect_in_the_clean_stack_eV": {"valence": -3.2, "conduction": 1.58}, "those_edges_as_the_layer_of_defects_shifts_them_eV": {"valence": -3.44, "conduction": 1.34}, "peaks_that_it_adds_in_that_gap": "none found", "bader_electrons_gained_by_the_electrode": 0.28, "bader_charges": {"F283": -0.78, "Ta204": 3.14, "Ta223": 3.1}, "their_changes_from_the_clean_stack": {"Ta204": 0.01, "Ta223": 0.08}, "spin_on_the_near_atoms_muB": 0.0, "shift_of_the_oxide's_bands_eV_by_distance_from_that_interface": {"4 Å": -0.1, "7 Å": -0.17, "10 Å": -0.23, "14 Å": -0.32, "17 Å": -0.24}}, "LAK": {"oxide_edges_nearest_the_defect_in_the_clean_stack_eV": {"valence": -2.45, "conduction": 1.46}, "those_edges_as_the_layer_of_defects_shifts_them_eV": {"valence": -2.7, "conduction": 1.22}, "peaks_that_it_adds_in_that_gap": "none found", "bader_electrons_gained_by_the_electrode": 0.29, "bader_charges": {"F283": -0.77, "Ta204": 3.15, "Ta223": 3.12}, "their_changes_from_the_clean_stack": {"Ta204": 0.01, "Ta223": 0.08}, "spin_on_the_near_atoms_muB": 0.0, "shift_of_the_oxide's_bands_eV_by_distance_from_that_interface": {"4 Å": -0.09, "7 Å": -0.18, "10 Å": -0.21, "14 Å": -0.28, "17 Å": -0.22}}, "r²SCAN": {"oxide_edges_nearest_the_defect_in_the_clean_stack_eV": {"valence": -2.35, "conduction": 1.37}, "those_edges_as_the_layer_of_defects_shifts_them_eV": {"valence": -2.58, "conduction": 1.14}, "peaks_that_it_adds_in_that_gap": "none found", "bader_electrons_gained_by_the_electrode": 0.28, "bader_charges": {"F283": -0.76, "Ta204": 3.06, "Ta223": 3.04}, "their_changes_from_the_clean_stack": {"Ta204": 0.01, "Ta223": 0.08}, "spin_on_the_near_atoms_muB": 0.0, "shift_of_the_oxide's_bands_eV_by_distance_from_that_interface": {"4 Å": -0.08, "7 Å": -0.17, "10 Å": -0.2, "14 Å": -0.27, "17 Å": -0.21}}}, "run_times": ["search of the defect's forms with the learned potential PET-MAD (282 atoms): 201 s on 16 vCPUs (AMD EPYC).", "relaxation with r²SCAN (282 atoms): 140 s on 16 vCPUs (AMD EPYC).", "single point with r²SCAN, 4 runs (282 atoms): 389 to 1,884 s each on 32 vCPUs (AMD EPYC, AMD EPYC 9755, Intel Xeon).", "relaxation with r²SCAN, 7 runs (282 atoms): 527 to 1,912 s each on 32 vCPUs (AMD EPYC, AMD EPYC 9755, Intel Xeon).", "relaxations with a learned potential, and not DFT (282 atoms): 16 s on one shared H100.", "relaxation with r²SCAN (282 atoms): 30 s on one H100.", "single point with HSE06, 2 runs (282 atoms): 228 to 238 s each on one H200.", "relaxation with HSE06 (282 atoms): 58 s on one H200.", "relaxation with HSE06, 2 runs (282 atoms): 42 to 78 s each on one H100.", "single point with HSE06 (282 atoms): 258 s on one H100.", "single point with LAK, 2 runs (282 atoms): 669 to 1,212 s each on 32 vCPUs (AMD EPYC, Intel Xeon)."]}